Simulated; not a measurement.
{"formula": "KIrTeO6", "space_group": "Imma", "property": "effective masses", "method": {"name": "r²SCAN without spin–orbit coupling or phonons, as the bare bands' conductivity masses, averaged over each edge's carriers at 300 K", "program": "The DFT code and BoltzTraP2 26.3.1", "known_error": "We have no test on magnets, whose masses depend strongly on the functional."}, "notes": ["A carrier's mass is the harmonic mean over directions.", "The distance to the next band is the least at one k-point, among the states within 0.1 eV of the edge.", "Spin–orbit coupling on its heavy atoms can change the masses markedly.", "The moments are held in their order, which a real crystal may have lost at 300 K. Another order, even of nearly the same energy, can halve or double a heavy mass.", "The remaining notes are on the crystal's structure and ground state.", "The magnetic orders were compared without spin–orbit coupling, which is strong on Ir, and can change which is lowest.", "r²SCAN can choose the wrong magnetic order, or give one to a crystal that really has none."], "caution": "Some of these results are doubtful; see the notes after them.", "structure": {"cell": {"a": 7.024, "b": 7.219, "c": 10.05}, "sites": [["K", "4e", 0, 0.25, 0.6255], ["Ir", "4c", 0.25, 0.25, 0.25], ["Te", "4a", 0, 0, 0], ["O", "4e", 0, 0.25, 0.3217], ["O", "4e", 0, 0.25, 0.9291], ["O", "16j", 0.2009, 0.0462, 0.1249]], "relaxed_in": "r²SCAN", "starting_structure": "a calculated one from the Alexandria database"}, "values": {"electron_mass_mₑ": 1.2, "electron_masses_by_direction_mₑ": {"along a": 0.76, "along c": 1.0, "along b": 3.0}, "electron_density_of_states_mass_mₑ": 1.3, "effective_density_of_conduction_states_at_300_K_per_cm3": 3.8e+19, "distance_to_the_next_conduction_band_of_its_spin_eV": 0.0, "hole_mass_mₑ": 3.0, "hole_masses_by_direction_mₑ": {"along a": 2.4, "along c": 2.8, "along b": 4.6}, "hole_density_of_states_mass_mₑ": 4.0, "effective_density_of_valence_states_at_300_K_per_cm3": 2e+20, "distance_to_the_next_valence_band_of_its_spin_eV": 0.06}, "ground_state": {"method": "r²SCAN", "program": "dft", "energy_above_hull_meV_per_atom": 6, "magnetic_order": "antiferromagnetic"}, "notes_on_the_results": {"notes": ["The gap of these bands, 0.27 eV, is well under HSE06's, 1.40, but HSE06 can overstate the gaps of such compounds, so either may be the nearer.", "The real crystal may be a metal, without these band edges.", "The magnetic cell is twice as large as the crystal's primitive cell. That folds the bands, so the next band can be the same one, brought from another wavevector.", "The remaining notes are on the crystal's structure and ground state.", "The ground state's band edges weren't searched for again with spin–orbit coupling, so its gap with that may be too wide.", "Without a U, the gap in r²SCAN of a compound with moments on an open d shell can be several times too narrow.", "By the formula's charges, its Ir has four 5d electrons, and in an octahedron spin–orbit coupling usually leaves such an ion with no moment (J = 0). So the real crystal may well have no moments on Ir, and no order of them. In our tests K₂OsBr₆ and Ba₂YIrO₆ kept their moments even with the coupling, though both are really non-magnetic (Warzanowski et al., doi:10.1103/PhysRevB.108.125120, 2023; and Hammerath et al., arXiv:1707.06027, 2017)."]}, "run_times": {"this_property": ["r²SCAN single point with band energies, 7 runs (36 atoms, 72 k-points, spin-polarised): from 30 s (bands at 36 k-points) to 5.0 min (bands at 320 k-points) on 16 vCPUs, summing to 17 min.", "BoltzTraP2, band interpolation and Boltzmann transport (36 atoms, 20 bands, 437 irreducible k-points): 12 s on 4 vCPUs (AMD EPYC).", "Together these used 4.5 vCPU-hours."]}}